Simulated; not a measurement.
{"formula": "BaClF", "space_group": "P4/nmm", "property": "the elastic constants, and the bulk, shear and Young's moduli", "method": {"name": "small strains, starting from the crystal as relaxed in r²SCAN+D3", "program": "our DFT code", "run_in": "r²SCAN+D3", "as_run": ["Our DFT code strained the relaxed crystal, in r²SCAN+D3."], "in_general": "The cell is strained slightly along each independent direction, its atoms are relaxed, and the elastic constants are read from the stresses, in the ground state's own method and magnetic order. The moduli are Hill's means for a dense polycrystal at 0 K. They say how a perfect crystal gives at first, and nothing of when it yields or breaks. Our DFT code, VASP or ABINIT gives the forces and stresses, and our own scripts fit the constants to them. Outside our DFT code they also relax the atoms, and they correct VASP's stress for its cutoff."}, "notes": ["Our DFT code strained the relaxed crystal, in r²SCAN+D3."], "structure": {"origin_choice": 2, "cell": {"a": 4.383, "c": 7.209}, "sites": [["Ba", "2c", 0.25, 0.25, 0.2047], ["Cl", "2c", 0.25, 0.25, 0.6491], ["F", "2a", 0.75, 0.25, 0]], "relaxed_in": "r²SCAN+D3", "starting_structure": "a measured one from the Crystallography Open Database"}, "values": {"bulk_modulus_in_GPa": 49, "shear_modulus_in_GPa": 22, "Young's_modulus_in_GPa": 56}, "notes_on_the_results": {"notes": ["Elastic constants in GPa (atoms relaxed under strains of about 1%, x along a and y in the plane of a and b): C₁₁ = 79.5, C₁₂ = 27.6, C₁₃ = 38.8, C₃₃ = 68.4, C₄₄ = 21.8, C₆₆ = 26.0.", "A polycrystal, by Hill's mean: bulk modulus 48.7 GPa, shear modulus 21.6 GPa, Young's modulus 56.5 GPa, Poisson's ratio 0.31."]}, "run_times": {"this_calculation": ["Our DFT code, r²SCAN+D3 relaxation in a fixed cell for the elastic constants, 4 runs (6 atoms, 128 k-points): from 12 s (4 steps) to 29 s (5 steps) on 4 vCPUs, summing to 86 s."]}}